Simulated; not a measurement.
{"formula": "La4Cd3Tl", "space_group": "R-3m", "property": "orbital make-up of the electronic states", "method": {"name": "r²SCAN, with Löwdin's projections of the states", "program": "our DFT code", "known_error": "In our tests on 61 crystals, our DFT code and VASP agreed within 0.05 eV on a centre and 1 point on a share nine times in ten, but another choice of orbitals often changes a share by 10 to 60% of itself, and typically moves a centre by 0.1 eV, or by 0.3 for an early metal's d and 0.7 for a metal's p."}, "notes": ["Our DFT code projects the states on free atoms' orbitals, made orthogonal by Löwdin's method, and our own script averages over energy, so counts and shares are approximate.", "A shell's centre is the mean energy of the middle 80% of its filled states, over all its element's atoms, and its marks are the means around their 10% and 90% points. Its count includes its share of the bonds, so a formally empty shell has one too.", "In our tests against measurement (in arXiv:1505.05245 and arXiv:2007.11150), r²SCAN put the d states of Zn and Cd 1.6 to 3.2 eV too high.", "Energies are from the Fermi level, and states are counted down to −12 eV, or −17 for La 5d, Cd 4d, Tl 6s and Tl 6p. A shell may have gaps between its marks, so its centre is a mean and needn't be a level. Weight in a distant band can pull a mark far out, and the centre too.", "Densities of states are of both spins, and are converged to about 5%, except beside narrow peaks and in dips. Those at the Fermi level are averaged over about 0.1 eV, so beside a steep edge they take in its tail.", "The rest of the states lies in shells that aren't named, such as most elements' outer s, or in no orbital, as between the atoms. Most metals' empty p shells aren't projected on, so their neighbours' counts and shares take in part of that weight.", "The d shell of La is wide enough to take in part of the neighbours' states, so its weight in the filled states and at the Fermi level can be too high.", "The f shell of La is empty in the free atom, so its count is mixed in from other states, and its weight in the filled states and at the Fermi level depends much on the projection.", "These states are calculated without spin–orbit coupling, which would split Tl 6p."], "caution": "The crystal's structure or ground state is in some doubt; see the notes after the results.", "values": {"filled_shells": {"La 5d": {"electrons_per_atom": 2.4, "centre_eV": -1.42, "lower_mark_eV": -4.6, "upper_mark_eV": -0.2}, "La 4f": {"electrons_per_atom": 0.1, "centre_eV": -0.88, "lower_mark_eV": -4.3, "upper_mark_eV": -0.1}, "Cd 4d": {"electrons_per_atom": 9.9, "centre_eV": -8.91, "lower_mark_eV": -9.0, "upper_mark_eV": -8.8}, "Tl 6s": {"electrons_per_atom": 1.4, "centre_eV": -6.65, "lower_mark_eV": -7.0, "upper_mark_eV": -5.1}, "Tl 6p": {"electrons_per_atom": 2.3, "centre_eV": -1.29, "lower_mark_eV": -3.2, "upper_mark_eV": -0.3}}, "states_at_the_fermi_level_per_eV_per_atom": 0.94, "mean_states_per_eV_per_atom_in_ranges_from_the_fermi_level": {"−1.5 to 0 eV": 0.87, "−0.3 to 0 eV": 1.03, "0 to 0.3 eV": 0.72, "0 to 1.5 eV": 1.22}, "shares_at_the_fermi_level_percent": {"La 5d": 62, "Tl 6p": 11, "La 4f": 7, "the rest": 19}, "states_at_the_fermi_level_per_eV_per_atom_of_its_element": {"La 5d": 1.16, "La 4f": 0.14, "Cd 4d": 0.012, "Tl 6s": 0.036, "Tl 6p": 0.8}}, "structure": {"cell": {"a": 5.578, "c": 27.349}, "sites": [["La", "6c", 0, 0, 0.1247], ["La", "6c", 0, 0, 0.3748], ["Cd", "3a", 0, 0, 0], ["Cd", "6c", 0, 0, 0.2518], ["Tl", "3b", 0, 0, 0.5]], "relaxed_in": "r²SCAN", "starting_structure": "a calculated one from the Alexandria database"}, "ground_state": {"method": "r²SCAN", "program": "our DFT code", "energy_above_hull_meV_per_atom": 6, "magnetic_order": "ferromagnetic"}, "notes_on_the_results": {"notes": ["Within 1.5 eV of the Fermi level the density of states, per eV and atom and averaged over about 0.1 eV, is highest (2.67) at the upper end of that range. Within 1.5 eV of the Fermi level it is lowest (0.66) at the lower end of that range.", "The remaining notes are on the crystal's structure and ground state.", "DFT often gives a metal weak moments that the real one lacks, so this one's may not be real."]}, "run_times": {"this_property": ["Our DFT code, r²SCAN single point with density of states (8 atoms, 8×8×8 k-mesh, 14×14×14 k-mesh for the density of states, spin-polarised): 2.0 min on 16 vCPUs (Intel Xeon)."]}}